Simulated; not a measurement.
{"series": "Capture at the levels of Mn_Ga–Sn_Ga in wurtzite GaN", "what_changes": "the charge", "about": "These values are gathered from the members' own records, and the series may have further members that aren't given here. A pair of members is compared in the methods that have both. The methods disagree on it if two put it in opposite orders, each by more than any stated margin, and it's otherwise too close to tell if one is within that margin. Signs are counted likewise. A percentage is null where the mean size is within the margin. Agreement between methods doesn't show that they're right.", "quantities": [{"quantity": "the level above the valence band, in eV", "methods_and_checks": ["DFT, in supercells of 120 to 224 sites, with the screened hybrid HSE06, r²SCAN with 1/ε∞ of exact exchange (DD-r²SCAN), the middle-range hybrid HISS and plain r²SCAN. Each has its own band edges and its own curves, along the line between the two charges' minima. A small v is a vacancy. HSE06's levels passed their lab check, missing 55 measured ones, mostly in Si, Ge and GaN, by 0.13 eV on average (10% of the gap), while HISS's and r²SCAN's failed it. HSE06's differences within a host missed by 0.14 eV, nearly their own mean size, its only three in oxides were about 0.4 eV too shallow, and no gate oxide or silicon nitride was checked."], "members": [{"member": "(+2/+1)", "note": "Its own record has further notes.", "HSE06": 0.44, "DD-r²SCAN": 0.6, "HISS": 0.44, "r²SCAN": 0.37}, {"member": "(+1/0)", "HSE06": 1.22, "DD-r²SCAN": 1.37, "HISS": 1.28, "r²SCAN": 1.04}], "agreement": {"margin": 0.03, "all methods": {"on_each_member's_sign": {"disagree": 0}, "on_each_pair's_order": {"disagree": 0}}, "DD-r²SCAN against HSE06": {"on_each_member's_sign": {"disagree": 0}, "on_each_pair's_order": {"disagree": 0}, "mean_difference": 0.155, "mean_absolute_difference_as_percent_of_the_mean_size": 18.7, "mean_absolute_difference_in_changes_between_members_as_percent_of_their_mean_size": 1.3}, "HISS against HSE06": {"on_each_member's_sign": {"disagree": 0}, "on_each_pair's_order": {"disagree": 0}, "mean_difference": 0.03, "mean_absolute_difference_as_percent_of_the_mean_size": 3.6, "mean_absolute_difference_in_changes_between_members_as_percent_of_their_mean_size": 7.7}, "r²SCAN against HSE06": {"on_each_member's_sign": {"disagree": 0}, "on_each_pair's_order": {"disagree": 0}, "mean_difference": -0.125, "mean_absolute_difference_as_percent_of_the_mean_size": 15.1, "mean_absolute_difference_in_changes_between_members_as_percent_of_their_mean_size": 14.1}}}, {"quantity": "the mean of the two charges' relaxation energies, in eV", "methods_and_checks": ["DFT, in supercells of 120 to 224 sites, with the screened hybrid HSE06, r²SCAN with 1/ε∞ of exact exchange (DD-r²SCAN), the middle-range hybrid HISS and plain r²SCAN. Each has its own band edges and its own curves, along the line between the two charges' minima. A small v is a vacancy. These missed their lab check: 20 in HSE06, mostly in GaN, were too large by 0.17 eV on average (53% of their mean), as an offset and not a factor, though changes within a host were good to 28%."], "members": [{"member": "(+2/+1)", "note": "Its own record has further notes.", "HSE06": 0.65, "DD-r²SCAN": 0.64, "HISS": 0.67, "r²SCAN": 0.58}, {"member": "(+1/0)", "HSE06": 0.69, "DD-r²SCAN": 0.68, "HISS": 0.76, "r²SCAN": 0.6}], "agreement": {"margin": 0.03, "all methods": {"on_each_member's_sign": {"disagree": 0}, "on_each_pair's_order": {"agree": 0, "disagree": 0}}, "DD-r²SCAN against HSE06": {"on_each_member's_sign": {"disagree": 0}, "on_each_pair's_order": {"disagree": 0}, "mean_difference": -0.01, "mean_absolute_difference_as_percent_of_the_mean_size": 1.5, "mean_absolute_difference_in_changes_between_members_as_percent_of_their_mean_size": 0.0}, "HISS against HSE06": {"on_each_member's_sign": {"disagree": 0}, "on_each_pair's_order": {"disagree": 0}, "mean_difference": 0.045, "mean_absolute_difference_as_percent_of_the_mean_size": 6.7, "mean_absolute_difference_in_changes_between_members_as_percent_of_their_mean_size": 125.0}, "r²SCAN against HSE06": {"on_each_member's_sign": {"disagree": 0}, "on_each_pair's_order": {"agree": 0, "disagree": 0}, "mean_difference": -0.08, "mean_absolute_difference_as_percent_of_the_mean_size": 11.9, "mean_absolute_difference_in_changes_between_members_as_percent_of_their_mean_size": 50.0}}}, {"quantity": "the classical barrier to capturing an electron, in eV, where the level is in the gap and the curves give one under 2.5", "methods_and_checks": ["DFT, in supercells of 120 to 224 sites, with the screened hybrid HSE06, r²SCAN with 1/ε∞ of exact exchange (DD-r²SCAN), the middle-range hybrid HISS and plain r²SCAN. Each has its own band edges and its own curves, along the line between the two charges' minima. A small v is a vacancy. These missed their lab check: half of 16 in HSE06 were 0.12 to 2.3 eV where the measured activation energy is under 0.09, so a high one doesn't show that the real capture is slow."], "members": [{"member": "(+2/+1)", "note": "Its own record has further notes. HSE06's, DD-r²SCAN's and r²SCAN's rest on an extended curve."}, {"member": "(+1/0)"}]}, {"quantity": "the classical barrier to capturing a hole, in eV, where the level is in the gap and the curves give one under 2.5", "methods_and_checks": ["DFT, in supercells of 120 to 224 sites, with the screened hybrid HSE06, r²SCAN with 1/ε∞ of exact exchange (DD-r²SCAN), the middle-range hybrid HISS and plain r²SCAN. Each has its own band edges and its own curves, along the line between the two charges' minima. A small v is a vacancy. These missed their lab check: half of 16 in HSE06 were 0.12 to 2.3 eV where the measured activation energy is under 0.09, so a high one doesn't show that the real capture is slow."], "members": [{"member": "(+2/+1)", "note": "Its own record has further notes. DD-r²SCAN's rests on an extended curve.", "HSE06": 0.01, "DD-r²SCAN": 0.0, "HISS": 0.01, "r²SCAN": 0.02}, {"member": "(+1/0)", "note": "HSE06's, DD-r²SCAN's and r²SCAN's rest on an extended curve."}]}]}